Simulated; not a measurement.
{"formula": "Al2CS", "space_group": "P-4m2", "property": "point defect", "of": {"defect": "F on S's site"}, "method": {"name": "DD-RSH-CAM supercell at one k-point, with the atoms held where r²SCAN left them after a search in PBEsol, and corrected for its size", "program": "VASP 6.6.1, with our DFT code for the band gap and the permittivities, and pydefect 0.10.1 for the correction", "known_error": "Seventeen donors' levels were 0.19 eV from measured ones on average, but the six deeper than 0.1 eV were 0.4 off and the worst 1.7."}, "notes": ["Charges from +1 to −1 were calculated, in a supercell of 64 atoms whose images lie 10.3 Å apart. There, at one mean-value k-point, away from Γ, VASP relaxed ten defect structures with PBEsol, and then, with r²SCAN, the best at each charge that the defect held. A relaxation stops, often at its first step in the second functional, once it is predicted to gain under 4 meV more in the first or 8 meV in the second, and that gain is counted. One that runs out of steps may have up to 50 meV left. The size correction (after Kumagai and Oba) uses a static permittivity of 9.4 to 11.0 by axis.", "Only the nearest neighbours are listed, so longer bonds may be left out.", "A shallow level's depth isn't the hybrid's own, since the model takes its mass and permittivity from the study in r²SCAN."], "caution": "Some of these results are doubtful; see the notes after them.", "values": {"host_band_gap_eV": 1.53, "stable_charges": [1, 0], "transition_levels": [{"charges": "+1/0", "above_valence_band_eV": 1.49, "below_conduction_band_eV": 0.04, "kind": "shallow donor"}]}, "structure": {"cell": {"a": 3.443, "c": 5.131}, "sites": [["Al", "2g", 0, 0.5, 0.1885], ["C", "1a", 0, 0, 0], ["S", "1c", 0.5, 0.5, 0.5]], "relaxed_in": "r²SCAN", "starting_structure": "a calculated one from the Open Quantum Materials Database"}, "ground_state": {"method": "r²SCAN", "program": "our DFT code", "energy_above_hull_meV_per_atom": 48, "magnetic_order": "none"}, "notes_on_the_results": {"notes": ["VASP then ran DD-RSH-CAM on two of the defect's structures and on the perfect cell, with the atoms held. Those are the states that were stable in r²SCAN or might become so, and the hybrid hasn't tested any other charge. The valence-band top is the perfect cell's highest level, moved by r²SCAN's step from its k-point to the true top, and the gap of 1.5 eV is DD-RSH-CAM's by our DFT code. DD-RSH-CAM's share of exact exchange falls from 100% at short range to 16% at long range, which is the inverse of the crystal's electronic permittivity, and is half way between at 0.4 Å.", "As the Fermi level rises through the gap, the defect's charge goes from +1 to 0. (+1/0) is shallow: no deeper state of its electron was found, and a hydrogen-like model with a calculated band mass of 0.28 free-electron masses binds it by roughly 0.039 eV. No negative state was found to be stable in the gap.", "Counting from the valence-band top, the study from r²SCAN's energies, in HSE06's gap of 1.2 eV, has (+1/0) shallow, about 0.039 eV from the conduction-band bottom by a hydrogen-like model.", "At a charge of +1, it has 2 Al at 1.91 Å, where S had 4 Al at 2.35 Å (of which 2 Al are now 2.99 Å away), and lies 0.6 Å off the site.", "In DD-RSH-CAM some of the charge is in a band at a charge of 0, so that state is left out.", "At a charge of −1 the extra electrons spread widely from each of the search's usual starting structures that settled in PBEsol, whose conduction band lies too low. So three distorted starting structures were relaxed again at a k-point where that band lies 1.23 eV higher. None gave a settled structure with those electrons localised in the gap. A DX centre isn't ruled out.", "These further numbers aren't settled. A state at a charge of 0 isn't counted, since some of the charge is in a band. If it is counted, then by DD-RSH-CAM's own states, at +1 and 0, (+1/0) lies 0.23 eV inside the conduction band. The energy of so spread an electron depends on the cell. At its one k-point, the perfect crystal's lowest empty level lies 0.83 eV above the conduction-band bottom, and the electron gains up to 0.29 eV by exchange with itself.", "The remaining notes are on the crystal's structure and ground state.", "The crystal lies 48 meV per atom above another structure of this formula, one from OQMD in space group I-42d.", "At its size, the gap in r²SCAN is typically 20 to 40% too narrow, by our tests, and can be under half the real one."]}, "run_times": {"this_property": ["Our DFT code, r²SCAN DFPT permittivity and Born charges with their ground state (4 atoms, 256 k-points, further k-points of its own for the field's response): 18 s on 4 vCPUs (AMD EPYC).", "Our DFT code, RPA@r²SCAN dielectric matrix at one q-point with its ground state (4 atoms, 8 k-points, 546 empty bands, 150 eV screening cutoff): 6 s on 4 vCPUs (Intel Xeon).", "Our DFT code, DD-RSH-CAM single point (4 atoms, 256 k-points): 8 s on 16 vCPUs (Intel Xeon).", "Our DFT code, DD-RSH-CAM's screened stand-in single point with band energies (4 atoms, 256 k-points, bands at 1 k-point): 13 s on 16 vCPUs (Intel Xeon).", "Our DFT code, r²SCAN single point (4 atoms, 150 k-points): 5 s on 4 vCPUs (Intel Xeon).", "Our DFT code, HSE06 single point with band energies (4 atoms, 256 k-points, bands at 1 k-point): 13 s on 16 vCPUs (Intel Xeon).", "Our DFT code, r²SCAN single point with band energies (4 atoms, 432 k-points, bands at 4 k-points): 8 s on 4 vCPUs (Intel Xeon).", "Our DFT code, r²SCAN DFPT Γ-point phonons, permittivity and Born charges with their ground state (4 atoms, 256 k-points, further k-points of its own for the field's response): 20 s on 4 vCPUs (AMD EPYC).", "pydefect, finite-size charge corrections, 9 runs: 2 to 3 s each on 4 vCPUs, summing to 21 s.", "Its runs, timed or not, include those on the perfect crystal, and the semilocal search for the defect's structures."]}}